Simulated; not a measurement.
{"formula": "C8H10N4O4S", "space_group": "P-1", "property": "effective masses", "method": {"name": "r²SCAN+rVV10 without spin–orbit coupling or phonons, as the bare bands' conductivity masses, averaged over each edge's carriers at 300 K", "program": "The DFT code and BoltzTraP2 26.3.1"}, "notes": ["A carrier's mass is the harmonic mean over directions.", "The distance to the next band is the least at one k-point, among the states within 0.1 eV of the edge.", "A density-of-states mass gives the effective density of states at 300 K, and can lie under the conductivity mass where a band isn't parabolic.", "Values are capped at 50 mₑ. A heavier mass is only rough, and the interpolation's noise can make it far too light.", "Coordinates of k are in the reciprocal axes of the conventional cell."], "caution": "The crystal's structure or ground state is in some doubt; see the notes after the results.", "structure": {"cell": {"a": 5.999, "b": 7.166, "c": 12.184, "alpha": 76.04, "beta": 84.74, "gamma": 88.4}, "sites": [["C", "2i", 0.0822, 0.3271, 0.3973], ["C", "2i", 0.09, 0.2459, 0.6011], ["C", "2i", 0.1301, 0.7525, 0.5872], ["C", "2i", 0.1253, 0.8304, 0.3861], ["C", "2i", 0.1622, 0.1948, 0.9896], ["C", "2i", 0.1923, 0.3243, 0.4926], ["C", "2i", 0.2183, 0.2537, 0.6991], ["C", "2i", 0.2359, 0.8319, 0.4806], ["H", "2i", -0.0032, 0.066, 0.8157], ["H", "2i", 0.1009, 0.6894, 0.9374], ["H", "2i", 0.1313, 0.6864, 0.079], ["H", "2i", 0.1577, 0.3909, 0.3127], ["H", "2i", 0.2118, 0.8875, 0.3032], ["H", "2i", 0.357, 0.3871, 0.4834], ["H", "2i", 0.3959, 0.062, 0.9007], ["H", "2i", 0.3733, 0.4483, 0.1474], ["H", "2i", 0.4016, 0.8918, 0.4712], ["H", "2i", 0.4518, 0.6028, 0.208], ["O", "2i", 0.1699, 0.6528, 0.7789], ["O", "2i", 0.3321, 0.5687, 0.1674], ["O", "2i", 0.3948, 0.3434, 0.6849], ["O", "2i", 0.4123, 0.8546, 0.6753], ["N", "2i", 0.0376, 0.7228, 0.0102], ["N", "2i", 0.1313, 0.1564, 0.8033], ["N", "2i", 0.246, 0.753, 0.6873], ["N", "2i", 0.253, 0.1455, 0.8954], ["S", "2i", 0.3096, 0.1455, 0.1074]], "relaxed_in": "r²SCAN+rVV10", "starting_structure": "a measured one from the Crystallography Open Database"}, "values": {"electron_mass_mₑ": 4.4, "electron_masses_by_direction_mₑ": {"at 7° from a": 1.9, "at 8° from b": 7.3, "at 2° from the normal to the ab plane": "over 50"}, "electron_density_of_states_mass_mₑ": 5.0, "effective_density_of_conduction_states_at_300_K_per_cm3": 2.8e+20, "conduction_bottom_at": "zone-boundary point k = (0.5, 0.5, 0.5)", "distance_to_the_next_conduction_band_eV": 0.02, "hole_mass_mₑ": 9.0, "hole_masses_by_direction_mₑ": {"at 5° from a": 3.5, "at 4° from b": 26, "at 2° from the normal to the ab plane": "over 50"}, "hole_density_of_states_mass_mₑ": 7.0, "effective_density_of_valence_states_at_300_K_per_cm3": 4.7e+20, "valence_top_at": "zone-boundary point k = (0, 0, 0.5)", "distance_to_the_next_valence_band_eV": 0.24}, "ground_state": {"method": "r²SCAN+rVV10", "program": "dft", "energy_above_hull_meV_per_atom": 303, "magnetic_order": "none"}, "notes_on_the_results": {"notes": ["Electrons, whose edge lies at the zone-boundary point k = (0.5, 0.5, 0.5): 1.85 mₑ at 7° from a, 7.33 at 8° from b and 110 at 2° from the normal to the ab plane, with a harmonic mean of 4.38. Their density-of-states mass, with all bands and valleys, is 5.00 mₑ. At the edge's own wavevector, the next band lies 0.24 eV higher. Among the states within 0.1 eV of the edge, that vertical distance falls to about 0.02 eV.", "Holes, whose edge lies at the zone-boundary point k = (0, 0, 0.5): 3.46 mₑ at 5° from a, 26.2 at 4° from b and 200 at 2° from the normal to the ab plane, with a harmonic mean of 9.03. Their density-of-states mass, with all bands and valleys, is 7.01 mₑ. At the edge's own wavevector, the next band lies 0.33 eV lower. Among the states within 0.1 eV of the edge, that vertical distance falls to about 0.24 eV.", "The remaining notes are on the crystal's structure and ground state.", "In our tests on crystals of molecules, so narrow a gap in r²SCAN+rVV10 was typically 25 to 40% narrower than HSE06's, which may itself be too narrow."], "on_the_method": {"known_error": "We have no test on crystals of molecules or on bands as narrow as its electrons' and holes', whose masses depend strongly on the functional, and whose real carriers often hop as small polarons."}}, "run_times": {"this_property": ["r²SCAN+rVV10 single point with band energies, 5 runs (54 atoms, 24 k-points): from 13 s (bands at 62 k-points) to 45 s (bands at 320 k-points) on 16 vCPUs (AMD EPYC), summing to 2.5 min.", "BoltzTraP2, band interpolation and Boltzmann transport (54 atoms, 6 bands, 371 irreducible k-points): 6 s on 4 vCPUs (AMD EPYC).", "Together these used 41 vCPU-minutes."]}}